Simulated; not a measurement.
{"series": "Ions by the loss of OEt from M(OEt)4, in the gas", "what_changes": "the central atom, M", "about": "These values are gathered from the members' own records, and the series may have further members that aren't given here. A pair of members is compared in the methods that have both. The methods disagree on it if two put it in opposite orders, each by more than any stated margin, and it's otherwise too close to tell if one is within that margin. Signs are counted likewise. A percentage is null where the mean size is within the margin. Agreement between methods doesn't show that they're right.", "quantities": [{"quantity": "the threshold at 0 K of dissociative attachment, with the electron on what is lost, in eV", "methods_and_checks": ["A threshold is the least energy that an electron has to bring for the parts at rest, with no barrier or resonance calculated, and a negative one means that the step gives out energy. Single points in PySCF, in a triple-zeta basis with diffuse functions (quadruple zeta for CCSD(T)), on ωB97X-D3(BJ) structures, with a shared spin–orbit shift and, unless the value is vertical, zero-point energy. A member may never have been made. Each ion has the lowest form that any start reached. Other isomers weren't searched for, and may lie lower. Thresholds of attachment aren't checked against measurements."], "members": [{"member": "e⁻ + Ti(OEt)4 → Ti(OEt)3 + OEt⁻", "ωB97M-V": 2.3, "PBE0-D3(BJ)": 2.37, "r²SCAN-D4": 2.56, "B2GP-PLYP-D3(BJ)": 2.58}, {"member": "e⁻ + Zr(OEt)4 → Zr(OEt)3 + OEt⁻", "ωB97M-V": 3.26, "PBE0-D3(BJ)": 3.18, "r²SCAN-D4": 3.09, "B2GP-PLYP-D3(BJ)": 3.32}, {"member": "e⁻ + Hf(OEt)4 → Hf(OEt)3 + OEt⁻", "ωB97M-V": 3.52, "PBE0-D3(BJ)": 3.4, "r²SCAN-D4": 3.33, "B2GP-PLYP-D3(BJ)": 3.55}, {"member": "e⁻ + Nb(OEt)4 → Nb(OEt)3 + OEt⁻", "ωB97M-V": 2.19, "PBE0-D3(BJ)": 2.38, "r²SCAN-D4": 2.44, "B2GP-PLYP-D3(BJ)": 2.27}, {"member": "e⁻ + Ta(OEt)4 → Ta(OEt)3 + OEt⁻", "ωB97M-V": 2.17, "PBE0-D3(BJ)": 2.29, "r²SCAN-D4": 2.41, "B2GP-PLYP-D3(BJ)": 2.23}, {"member": "e⁻ + Si(OEt)4 → Si(OEt)3 + OEt⁻", "ωB97M-V": 3.82, "PBE0-D3(BJ)": 3.55, "r²SCAN-D4": 3.45, "B2GP-PLYP-D3(BJ)": 3.71}, {"member": "e⁻ + Ge(OEt)4 → Ge(OEt)3 + OEt⁻", "ωB97M-V": 2.32, "PBE0-D3(BJ)": 2.19, "r²SCAN-D4": 2.07, "B2GP-PLYP-D3(BJ)": 2.36}, {"member": "e⁻ + Sn(OEt)4 → Sn(OEt)3 + OEt⁻", "ωB97M-V": 1.62, "PBE0-D3(BJ)": 1.48, "r²SCAN-D4": 1.36, "B2GP-PLYP-D3(BJ)": 1.62}], "agreement": {"margin": 0.05, "all methods": {"on_each_member's_sign": {"agree": 8, "disagree": 0}, "on_each_pair's_order": {"agree": 23, "disagree": 2, "too_close_to_tell": 3}}, "PBE0-D3(BJ) against ωB97M-V": {"on_each_member's_sign": {"agree": 8, "disagree": 0}, "on_each_pair's_order": {"agree": 23, "disagree": 2, "too_close_to_tell": 3}, "mean_difference": -0.045, "mean_absolute_difference_as_percent_of_the_mean_size": 5.3, "mean_absolute_difference_in_changes_between_members_as_percent_of_their_mean_size": 20.3}, "r²SCAN-D4 against ωB97M-V": {"on_each_member's_sign": {"agree": 8, "disagree": 0}, "on_each_pair's_order": {"agree": 24, "disagree": 2, "too_close_to_tell": 2}, "mean_difference": -0.0612, "mean_absolute_difference_as_percent_of_the_mean_size": 9.4, "mean_absolute_difference_in_changes_between_members_as_percent_of_their_mean_size": 33.3}, "B2GP-PLYP-D3(BJ) against ωB97M-V": {"on_each_member's_sign": {"agree": 8, "disagree": 0}, "on_each_pair's_order": {"agree": 26, "disagree": 0, "too_close_to_tell": 2}, "mean_difference": 0.055, "mean_absolute_difference_as_percent_of_the_mean_size": 3.1, "mean_absolute_difference_in_changes_between_members_as_percent_of_their_mean_size": 12.8}}}, {"quantity": "the threshold at 0 K of dissociative ionisation, in eV", "methods_and_checks": ["A threshold is the least energy that an electron has to bring for the parts at rest, with no barrier or resonance calculated, and a negative one means that the step gives out energy. Single points in PySCF, in a triple-zeta basis with diffuse functions (quadruple zeta for CCSD(T)), on ωB97X-D3(BJ) structures, with a shared spin–orbit shift and, unless the value is vertical, zero-point energy. A member may never have been made. Each ion has the lowest form that any start reached. Other isomers weren't searched for, and may lie lower. The check that follows covers only the members that are marked as within it. On 16 measured thresholds of dissociative ionisation (of halomethanes, three hydrides and three carbonyls), ωB97M-V is off by a mean of 0.25 eV (2.1%), which passes the limit of 3% that was set beforehand, as do its trends."], "members": [{"member": "e⁻ + Ti(OEt)4 → Ti(OEt)3⁺ + OEt + 2 e⁻", "note": "OEt keeps 1 imaginary mode, of up to 64i cm⁻¹, which pushing the atoms that way didn't remove.", "ωB97M-V": 10.44, "PBE0-D3(BJ)": 10.28, "r²SCAN-D4": 10.26, "B2GP-PLYP-D3(BJ)": 10.43}, {"member": "e⁻ + Zr(OEt)4 → Zr(OEt)3⁺ + OEt + 2 e⁻", "note": "OEt keeps 1 imaginary mode, of up to 64i cm⁻¹, which pushing the atoms that way didn't remove.", "ωB97M-V": 10.55, "PBE0-D3(BJ)": 10.35, "r²SCAN-D4": 10.3, "B2GP-PLYP-D3(BJ)": 10.6}, {"member": "e⁻ + Hf(OEt)4 → Hf(OEt)3⁺ + OEt + 2 e⁻", "note": "OEt keeps 1 imaginary mode, of up to 64i cm⁻¹, which pushing the atoms that way didn't remove.", "ωB97M-V": 10.87, "PBE0-D3(BJ)": 10.66, "r²SCAN-D4": 10.66, "B2GP-PLYP-D3(BJ)": 10.91}, {"member": "e⁻ + Nb(OEt)4 → Nb(OEt)3⁺ + OEt + 2 e⁻", "note": "OEt keeps 1 imaginary mode, of up to 64i cm⁻¹, which pushing the atoms that way didn't remove.", "ωB97M-V": 9.38, "PBE0-D3(BJ)": 9.22, "r²SCAN-D4": 9.18, "B2GP-PLYP-D3(BJ)": 9.3}, {"member": "e⁻ + Ta(OEt)4 → Ta(OEt)3⁺ + OEt + 2 e⁻", "note": "OEt keeps 1 imaginary mode, of up to 64i cm⁻¹, which pushing the atoms that way didn't remove.", "ωB97M-V": 9.35, "PBE0-D3(BJ)": 9.18, "r²SCAN-D4": 9.22, "B2GP-PLYP-D3(BJ)": 9.32}, {"member": "e⁻ + Si(OEt)4 → Si(OEt)3⁺ + OEt + 2 e⁻", "note": "OEt keeps 1 imaginary mode, of up to 64i cm⁻¹, which pushing the atoms that way didn't remove.", "ωB97M-V": 11.04, "PBE0-D3(BJ)": 10.89, "r²SCAN-D4": 10.86, "B2GP-PLYP-D3(BJ)": 11.03}, {"member": "e⁻ + Ge(OEt)4 → Ge(OEt)3⁺ + OEt + 2 e⁻", "note": "OEt keeps 1 imaginary mode, of up to 64i cm⁻¹, which pushing the atoms that way didn't remove.", "ωB97M-V": 10.62, "PBE0-D3(BJ)": 10.42, "r²SCAN-D4": 10.37, "B2GP-PLYP-D3(BJ)": 10.61}, {"member": "e⁻ + Sn(OEt)4 → Sn(OEt)3⁺ + OEt + 2 e⁻", "note": "OEt keeps 1 imaginary mode, of up to 64i cm⁻¹, which pushing the atoms that way didn't remove.", "ωB97M-V": 10.4, "PBE0-D3(BJ)": 10.15, "r²SCAN-D4": 10.11, "B2GP-PLYP-D3(BJ)": 10.37}], "agreement": {"margin": 0.05, "all methods": {"on_each_member's_sign": {"agree": 8, "disagree": 0}, "on_each_pair's_order": {"agree": 24, "disagree": 0, "too_close_to_tell": 4}}, "PBE0-D3(BJ) against ωB97M-V": {"on_each_member's_sign": {"agree": 8, "disagree": 0}, "on_each_pair's_order": {"agree": 26, "disagree": 0, "too_close_to_tell": 2}, "mean_difference": -0.187, "mean_absolute_difference_as_percent_of_the_mean_size": 1.8, "mean_absolute_difference_in_changes_between_members_as_percent_of_their_mean_size": 5.5}, "r²SCAN-D4 against ωB97M-V": {"on_each_member's_sign": {"agree": 8, "disagree": 0}, "on_each_pair's_order": {"agree": 25, "disagree": 0, "too_close_to_tell": 3}, "mean_difference": -0.211, "mean_absolute_difference_as_percent_of_the_mean_size": 2.0, "mean_absolute_difference_in_changes_between_members_as_percent_of_their_mean_size": 8.4}, "B2GP-PLYP-D3(BJ) against ωB97M-V": {"on_each_member's_sign": {"agree": 8, "disagree": 0}, "on_each_pair's_order": {"agree": 25, "disagree": 0, "too_close_to_tell": 3}, "mean_difference": -0.01, "mean_absolute_difference_as_percent_of_the_mean_size": 0.3, "mean_absolute_difference_in_changes_between_members_as_percent_of_their_mean_size": 6.6}}}, {"quantity": "the threshold at 0 K of dissociative attachment, with the electron on what remains, in eV", "methods_and_checks": ["A threshold is the least energy that an electron has to bring for the parts at rest, with no barrier or resonance calculated, and a negative one means that the step gives out energy. Single points in PySCF, in a triple-zeta basis with diffuse functions (quadruple zeta for CCSD(T)), on ωB97X-D3(BJ) structures, with a shared spin–orbit shift and, unless the value is vertical, zero-point energy. A member may never have been made. Each ion has the lowest form that any start reached. Other isomers weren't searched for, and may lie lower. Thresholds of attachment aren't checked against measurements."], "members": [{"member": "e⁻ + Ti(OEt)4 → Ti(OEt)3⁻ + OEt", "note": "OEt keeps 1 imaginary mode, of up to 64i cm⁻¹, which pushing the atoms that way didn't remove.", "ωB97M-V": 3.73, "PBE0-D3(BJ)": 3.88, "r²SCAN-D4": 4.05, "B2GP-PLYP-D3(BJ)": 4.18}, {"member": "e⁻ + Zr(OEt)4 → Zr(OEt)3⁻ + OEt", "note": "OEt keeps 1 imaginary mode, of up to 64i cm⁻¹, which pushing the atoms that way didn't remove.", "ωB97M-V": 4.55, "PBE0-D3(BJ)": 4.43, "r²SCAN-D4": 4.4, "B2GP-PLYP-D3(BJ)": 4.63}, {"member": "e⁻ + Hf(OEt)4 → Hf(OEt)3⁻ + OEt", "note": "OEt keeps 1 imaginary mode, of up to 64i cm⁻¹, which pushing the atoms that way didn't remove.", "ωB97M-V": 4.75, "PBE0-D3(BJ)": 4.59, "r²SCAN-D4": 4.6, "B2GP-PLYP-D3(BJ)": 4.81}, {"member": "e⁻ + Nb(OEt)4 → Nb(OEt)3⁻ + OEt", "note": "In the reference determinant of B2GP-PLYP-D3(BJ), Nb(OEt)3⁻ is a mixture of spins (⟨S²⟩ is 1.25, against 0.75 for a pure doublet), which makes B2GP-PLYP-D3(BJ) less sure. OEt keeps 1 imaginary mode, of up to 64i cm⁻¹, which pushing the atoms that way didn't remove.", "ωB97M-V": 3.74, "PBE0-D3(BJ)": 3.73, "r²SCAN-D4": 3.75, "B2GP-PLYP-D3(BJ)": 4.03}, {"member": "e⁻ + Ta(OEt)4 → Ta(OEt)3⁻ + OEt", "note": "In the reference determinant of B2GP-PLYP-D3(BJ), Ta(OEt)3⁻ is a mixture of spins (⟨S²⟩ is 1.01, against 0.75 for a pure doublet), which makes B2GP-PLYP-D3(BJ) less sure. OEt keeps 1 imaginary mode, of up to 64i cm⁻¹, which pushing the atoms that way didn't remove.", "ωB97M-V": 4.14, "PBE0-D3(BJ)": 4.11, "r²SCAN-D4": 4.18, "B2GP-PLYP-D3(BJ)": 4.37}, {"member": "e⁻ + Si(OEt)4 → Si(OEt)3⁻ + OEt", "note": "OEt keeps 1 imaginary mode, of up to 64i cm⁻¹, which pushing the atoms that way didn't remove.", "ωB97M-V": 3.77, "PBE0-D3(BJ)": 3.67, "r²SCAN-D4": 3.67, "B2GP-PLYP-D3(BJ)": 3.97}, {"member": "e⁻ + Ge(OEt)4 → Ge(OEt)3⁻ + OEt", "note": "OEt keeps 1 imaginary mode, of up to 64i cm⁻¹, which pushing the atoms that way didn't remove.", "ωB97M-V": 1.18, "PBE0-D3(BJ)": 1.16, "r²SCAN-D4": 1.09, "B2GP-PLYP-D3(BJ)": 1.42}, {"member": "e⁻ + Sn(OEt)4 → Sn(OEt)3⁻ + OEt", "note": "OEt keeps 1 imaginary mode, of up to 64i cm⁻¹, which pushing the atoms that way didn't remove.", "ωB97M-V": -0.01, "PBE0-D3(BJ)": -0.07, "r²SCAN-D4": -0.11, "B2GP-PLYP-D3(BJ)": 0.08}], "agreement": {"margin": 0.05, "all methods": {"on_each_member's_sign": {"agree": 7, "disagree": 1}, "on_each_pair's_order": {"agree": 25, "disagree": 0, "too_close_to_tell": 3}}, "PBE0-D3(BJ) against ωB97M-V": {"on_each_member's_sign": {"agree": 7, "disagree": 0, "too_close_to_tell": 1}, "on_each_pair's_order": {"agree": 25, "disagree": 0, "too_close_to_tell": 3}, "mean_difference": -0.0438, "mean_absolute_difference_as_percent_of_the_mean_size": 2.5, "mean_absolute_difference_in_changes_between_members_as_percent_of_their_mean_size": 5.8}, "r²SCAN-D4 against ωB97M-V": {"on_each_member's_sign": {"agree": 7, "disagree": 0, "too_close_to_tell": 1}, "on_each_pair's_order": {"agree": 25, "disagree": 0, "too_close_to_tell": 3}, "mean_difference": -0.0275, "mean_absolute_difference_as_percent_of_the_mean_size": 3.7, "mean_absolute_difference_in_changes_between_members_as_percent_of_their_mean_size": 8.9}, "B2GP-PLYP-D3(BJ) against ωB97M-V": {"on_each_member's_sign": {"agree": 7, "disagree": 0, "too_close_to_tell": 1}, "on_each_pair's_order": {"agree": 25, "disagree": 0, "too_close_to_tell": 3}, "mean_difference": 0.205, "mean_absolute_difference_as_percent_of_the_mean_size": 6.3, "mean_absolute_difference_in_changes_between_members_as_percent_of_their_mean_size": 8.3}}}]}